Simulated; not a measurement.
{"formula": "Hf2Ag", "space_group": "I4/mmm", "property": "dilute substitutional solute", "of": {"solute": "W"}, "method": {"name": "r²SCAN supercell, relaxed in a fixed cell and corrected for its strain", "program": "dft", "known_error": "In pure non-magnetic metals, plain r²SCAN missed 22 measured heats of solution by 0.13 eV on average and up to 0.5, 32 changes of volume by 0.6 Å³ and up to 3.8, with transition metals' the worst, and 18 bindings with a vacancy by 0.07 eV and up to 0.2, and all three heats at saturation were 0.3 to 0.7 eV too high; no compound was checked."}, "notes": ["One atom of W took the place of one of Ag or Hf in a supercell of 54 atoms that repeats every 9.6 Å, and the atoms were relaxed in the fixed cell. Each of two unlike sites was calculated.", "The values leave out spin–orbit coupling."], "values": {"replaces": "Ag", "heat_of_solution_from_its_element_eV": 0.95, "chemical_potential_of_the_replaced_atom_for_that_heat_from_its_element_eV": -0.32, "heat_of_solution_at_saturation_eV": 1.2, "change_of_volume_Å3_per_solute_atom": -4.1}, "structure": {"cell": {"a": 3.206, "c": 11.943}, "sites": [["Hf", "4e", 0, 0, 0.3353], ["Ag", "2a", 0, 0, 0]], "relaxed_in": "r²SCAN", "starting_structure": "a calculated one from the Materials Project"}, "ground_state": {"method": "r²SCAN", "program": "dft", "energy_above_hull_meV_per_atom": 0, "magnetic_order": "none"}, "notes_on_the_results": {"notes": ["Its heat of solution on Ag is 0.95 eV, counted from bcc W (space group Im-3m). That is for the growth of the host that favours the solute most, with a chemical potential, counted from the element at 0 K, of −0.32 eV for Ag, in equilibrium with elemental Hf. The heat would be 1.72 eV on Hf, in the growth that favours each. So those differences needn't be site preferences. The W prefers the site of Ag to that of Hf by 0.87 eV where the host is grown poorest in Ag, and the site of Ag to that of Hf by 0.58 eV where it is poorest in Hf. At saturation the heat on Ag is 1.20 eV, with chemical potentials, counted from the elements at 0 K, of −0.25 eV for W and −0.32 eV for Ag, in equilibrium with elemental Hf and solid HfW₂ from the Materials Project. The higher the heat at saturation, the less dissolves.", "With the W on Ag, relaxing moves the nearest atoms: 8 Hf by 0.09 Å inwards; 4 Ag by 0.08 Å outwards. The W stays on the site, and as nearest neighbours has 8 Hf at 2.92 Å and 4 Ag at 3.29 Å. By the cell's stress and the host's bulk modulus, each atom of W would shrink the crystal by 4.1 Å³, or 20% of a mean atom's volume. The W has next to no moment.", "On Hf the W would change the volume by −6.4 Å³, and has 8 Hf at 2.89 to 3.18 Å and 4 Ag at 3.06 Å.", "No site between the atoms was calculated. Each cell was relaxed again after the W had been pushed 0.3 Å off its place, so that no symmetry could hold it. That gained no more than 0.02 eV. A lower form may still have been missed. Zero-point motion and the entropy of vibrations are left out."]}, "run_times": {"this_property": ["Choice of a supercell: 3 s on 16 vCPUs (AMD EPYC).", "r²SCAN single point, 3 runs (3 atoms, 2,700 k-points): 12 to 16 s each on 4 vCPUs, summing to 41 s.", "r²SCAN single point, 4 runs (54 atoms): from 33 s (3×3×3 k-mesh, spin-polarised) to 3.6 min (150 k-points) on 16 vCPUs (AMD EPYC), summing to 8.2 min.", "r²SCAN relaxation in a fixed cell, 6 runs (54 atoms, 3×3×3 k-mesh): from 32 s (4 steps) to 3.7 min (5 steps) on 16 vCPUs (AMD EPYC), summing to 11 min.", "Together these used 5.1 vCPU-hours.", "Its runs, timed or not, include those on the perfect crystal, but not any shared ones behind its elements' energies and its competing phases."]}}